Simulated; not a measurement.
{"formula": "Na5Sm4Si4O16F", "space_group": "I-4", "property": "piezoelectric response", "method": {"name": "r²SCAN, from the Berry phases and stresses of strained cells, the Born charges and the vibrations at Γ, at 0 K", "program": "our DFT code", "known_error": "In our tests of r²SCAN on three crystals like wurtzite, d₃₃ was 2 to 20% from the measured one, and a soft crystal's coefficients, or those whose electrons' and atoms' parts largely cancel, can be much further off; none of those tests used our PAW files with 4f in the core."}, "notes": ["The coefficients are the independent ones of one domain, in Voigt's notation, with x along a and y in the plane of a and b. e is for a held strain, and d for a free crystal. Both change sign in the inverted crystal.", "The remaining notes are on the crystal's structure and ground state.", "Sm is calculated as trivalent, with its 4f electrons held in the core, so their moment and levels are left out. Its PAW file is pslibrary's, regenerated with an added f projector that was set by agreement with VASP.", "Sm's empty 4f level may really lie below the conduction band, and narrow the gap.", "The gap in r²SCAN is usually too narrow, unless a real 4f level lies inside it."], "structure": {"cell": {"a": 11.768, "c": 5.455}, "sites": [["Na", "2a", 0, 0, 0], ["Na", "8g", 0.0889, 0.3944, 0.4866], ["Sm", "8g", 0.1164, 0.8167, 0.4773], ["Si", "8g", 0.1026, 0.2474, 0.9898], ["O", "8g", 0.035, 0.2116, 0.7413], ["O", "8g", 0.0477, 0.1849, 0.2273], ["O", "8g", 0.1075, 0.3851, 0.0239], ["O", "8g", 0.2026, 0.7671, 0.0591], ["F", "2b", 0, 0, 0.5]], "relaxed_in": "r²SCAN", "starting_structure": "a calculated one from the Materials Project"}, "values": {"largest_longitudinal_e_C_per_m2": 0.16, "largest_longitudinal_d_pC_per_N": 1.8, "largest_shear_d_pC_per_N": 7.4, "size_of_hydrostatic_d_pC_per_N": 0.0, "largest_longitudinal_g_mV_m_per_N": 17.7, "largest_thickness_coupling_k2_percent": 0.1, "largest_shear_thickness_coupling_k2_percent": 0.6, "largest_clamped_film_e31f_C_per_m2": 0.3, "largest_harvesting_figure_GPa": 0.75, "e_C_per_m2": {"e14": -0.05, "e15": -0.02, "e31": -0.15, "e36": -0.25}, "d_pC_per_N": {"d14": -1.0, "d15": -0.4, "d31": -2.1, "d36": -6.1}, "elastic_constants_GPa": {"C11": 164, "C12": 84.1, "C13": 74.7, "C33": 191, "C44": 53.0, "C66": 42.4, "C16": -2.4}}, "ground_state": {"method": "r²SCAN", "program": "our DFT code", "energy_above_hull_meV_per_atom": 0, "magnetic_order_without_4f_moments": "none"}, "notes_on_the_results": {"notes": ["The longitudinal e is largest in size along (x, y, z) = (0.70, 0.42, 0.58), at −0.16 C/m². Of that, 0.00 comes from the electrons with the atoms held, and −0.16 from the atoms' shifts, to which the vibration at 100 cm⁻¹ (85% Na, by kinetic energy) gives −0.08.", "A plate's most nearly longitudinal thickness vibration has a coupling k² of up to 0.1%, with the plate's normal along (x, y, z) = (0.73, 0.44, 0.52). Along it, the static permittivity with the cell held is 11.5, and the stiffness against stretching is 173 GPa. A shear thickness vibration's k² is up to 0.6%, with the normal along (x, y, z) = (0.18, 0.75, 0.64). Its motion is along (x, y, z) = (0.94, −0.33, 0.10), with an e of 0.17 C/m² in size and a stiffness at zero field of 45.1 GPa. The static permittivity along that normal is 12.2.", "In a film that its substrate holds in the plane, the transverse coefficient e₃₁,f, which is the charge on its faces for a stretch in the plane, is up to 0.30 C/m² in size, with the film's normal along (x, y, z) = (0.42, 0.26, 0.87). With that normal, e₃₁,f is +0.30 C/m² for a stretch along (x, y, z) = (−0.49, 0.87, −0.02), against −0.14 for one across that. Of the +0.30, +0.01 comes from the electrons with the atoms held, and +0.29 from the atoms' shifts, to which the vibration at 100 cm⁻¹ (85% Na, by kinetic energy) gives +0.22. The harvesting figure e₃₁,f²/ε is up to 0.75 GPa, with the normal along (x, y, z) = (0.51, 0.31, 0.80), where the film's relative permittivity is 13.5.", "In size, the largest longitudinal d is 1.8 pC/N, along (x, y, z) = (0.71, 0.40, 0.58). The largest voltage coefficient g of a plate with electrodes on its faces, which is d over the free crystal's permittivity, both along its normal, is 17.7 mV m/N, along (x, y, z) = (0.74, 0.42, 0.52). The largest shear coefficient of any cut is 7.4 pC/N in size, with the field along c, and the shear in the plane normal to the field. The crystal isn't polar, so an equal pressure on all sides gives no polarisation."]}, "run_times": {"this_property": ["Our DFT code, r²SCAN DFPT Γ-point phonons, permittivity and Born charges with their ground state (30 atoms, 24 k-points): 16 min on 16 vCPUs (Intel Xeon).", "Our DFT code, r²SCAN single point with Berry-phase polarisation, 5 runs (30 atoms, 5×5×5 k-mesh): 23 to 67 s each on 16 vCPUs (Intel Xeon), summing to 4.4 min.", "Together these used 5.4 vCPU-hours."]}}